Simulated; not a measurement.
{"formula": "Cs2GaH3P4O14", "space_group": "P2_1/c", "property": "surface energy and band edges", "of": {"face": "(0 1 1)", "terminations": ["2 H, with CsHO at 0.29 Å beneath it as cut", "CsHO, with O at 0.18 Å beneath it as cut"]}, "method": {"name": "r²SCAN on a slab", "program": "dft"}, "notes": ["The cut breaks 17.0 Cs–O (3.14 to 3.77 Å) and 4.2 H–O (1.02 to 1.20 Å) bonds per nm², for the two new faces together.", "The slab's two sides differ, so its energy and stress are their means, and any pair of numbers is in the order of the terminations.", "The slab is bare and stoichiometric. A learned potential (PET-OMat) chose its cut.", "The remaining notes are on the crystal's structure and ground state.", "The gap in r²SCAN is typically 20 to 30% too narrow, by our tests."], "caution": "Some of these results are doubtful; see the notes after them.", "structure": {"cell": {"a": 5.089, "b": 7.975, "c": 17, "beta": 100.11}, "sites": [["Cs", "4e", 0.0208, 0.0938, 0.6357], ["Ga", "2a", 0, 0, 0], ["H", "2d", 0.5, 0, 0.5], ["H", "4e", 0.3443, 0.6866, 0.232], ["P", "4e", 0.3363, 0.5672, 0.6746], ["P", "4e", 0.4683, 0.224, 0.958], ["O", "4e", 0.1254, 0.0212, 0.1159], ["O", "4e", 0.2085, 0.7275, 0.7064], ["O", "4e", 0.2, 0.2055, 0.9841], ["O", "4e", 0.3033, 0.6409, 0.4864], ["O", "4e", 0.4381, 0.1395, 0.8714], ["O", "4e", 0.4738, 0.5899, 0.0545], ["O", "4e", 0.4725, 0.0373, 0.2424]], "relaxed_in": "r²SCAN", "starting_structure": "a calculated one from the Materials Project", "slab": {"atoms": 144, "thickness_A": 21.6, "surface_cell": {"a": 5.09, "b": 18.66, "gamma": 96.5}}}, "values": {"mean_surface_energy_J_per_m2": null, "ionisation_energy_eV": null, "electron_affinity_eV": null}, "ground_state": {"method": "r²SCAN", "program": "dft", "energy_above_hull_meV_per_atom": 0, "magnetic_order": "none"}, "notes_on_the_results": {"notes": ["As cut, the slab has an electric field inside, from a polar cut or from charge that passes between its sides, and it wasn't relaxed. Another termination of this face needn't have one. Such a field tilts a slab's levels, and makes its energy depend on its thickness. So its figures are unreliable, and none is given as a value."], "on_the_method": {"known_error": "None applies, since it gives no value."}}, "run_times": {"this_property": ["The learned potential PET-OMat, first guess at the structure, which DFT may not use (48 atoms): 19 s on 4 vCPUs (AMD EPYC).", "The learned potential PET-OMat, screening and relaxations of candidate slabs, 6 runs: from 11 s (at most 128 atoms) to 19 min (at most 200 atoms, 9 faces) on 16 vCPUs (Intel Xeon), summing to 41 min.", "r²SCAN relaxation in a fixed cell, 6 runs (cell with vacuum): from 69 s (48 atoms, 12 k-points, 9 steps) to 9.1 min (240 atoms, 3 k-points, 16 steps) on 16 vCPUs (Intel Xeon), summing to 26 min.", "r²SCAN single point, 15 runs: from 15 s (48 atoms, 24 k-points) to 10 min (144 atoms, 33 k-points, cell with vacuum) on 16 vCPUs (Intel Xeon), summing to 42 min.", "r²SCAN single point (48 atoms, 6 k-points, cell with vacuum): 60 s on 4 vCPUs (Intel Xeon).", "r²SCAN single point with band energies, 4 runs: from 12 s (48 atoms, 18 k-points, bands at 1 k-point) to 10 min (240 atoms, 6 k-points, bands at 10 k-points, cell with vacuum) on 16 vCPUs (Intel Xeon), summing to 22 min.", "r²SCAN single point with band energies (48 atoms, 8 k-points, bands at 1 k-point): 19 s on 4 vCPUs (Intel Xeon).", "HSE06 single point, 2 runs (48 atoms): 25 s (8 k-points) and 69 s (6 k-points, cell with vacuum) on 16 vCPUs (Intel Xeon).", "Together these used 36 vCPU-hours.", "These runs were for 5 cuts of its faces together."]}}